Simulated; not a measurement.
{"step": "MoCl5* → MoCl4* + Cl*", "covered_by": "N(CH3)2*, 4 in the cell, or 3.0 a nm²", "face": "Mo₃Si(110)", "about": "Part of a network of reactions for the thermal atomic layer deposition of Mo3Si on itself. The slab was cut from the crystal at rev-vdW-DF2's lattice (a = 4.891 Å), and is 6.7 Å thick, with its lowest 44% of atoms held and Si outermost. In rev-vdW-DF2 it had the lowest surface energy of 15 endings of 5 low-index faces that aren't polar, each in its smallest cell, at chemical potentials midway between those of the film's equilibria with its two neighbouring solids. In rev-vdW-DF2's tests of this slab with Cl, CO and an adatom, a finer k-mesh than the energies' moved an energy of adsorption by up to 0.008 eV (0.5%), a wider cell (where the site was the same) by 0.005 eV (0.3%), and more held layers by 0.05 eV (3.1%), where the percentages are of those energies' mean size.", "method": "Plane-wave PAW DFT in our DFT code. rev-vdW-DF2 made the structures and vibrations, from starts that learned potentials proposed, and r²SCAN+rVV10, optB88-vdW and RPBE are single points on those structures. optB88-vdW is close kin to rev-vdW-DF2, so their agreement shows little. RPBE has no dispersion, so it binds large fragments too weakly, to the slab and to each other. A star marks what is adsorbed. Energies are electronic, with no zero-point energy unless they say so. PET-MAD ran with D3 dispersion. The slab is Mo48Si24, with its lowest 32 atoms held, in a cell of 1.35 nm² by 25 Å, with a dipole correction. Its k-mesh is 2×2 shifted for structures and 3×3 shifted for energies, which are extrapolated from a Gaussian smearing of 0.2 eV. Each energy had a search for lower electronic states. rev-vdW-DF2's also tested for a magnet, and the other methods have spin only where it found one. In a bond or a structure the slab's atoms are marked (s) and the layer's (l), and z is from the slab's highest atom under the layer alone. Atoms count as bonded within 1.22 times the sum of their covalent radii plus 0.1 Å, and hollows of different stacking aren't told apart. Wavenumbers are with the slab held still, so by the reduced mass the stretch of a bond to one of its atoms is too low, by up to about half where that atom is much the lighter. The layer is held still too, so the stretch of a heavy atom's bond to one of its light atoms can be several times too low. The layer's copies are spectators, and whatever the equation names is added to them. Every structure has that same count, which stay whole on the slab but are arranged anew, and its energy is taken against the layer alone, as its own search arranged it, which needn't be the lowest way. What is added can squeeze the spectators into the rest of a small cell, which can cost more than on a wide face at this coverage. Only a metal atom that is added, bare or in a complex, may bond to spectators, and not if one of its ligands is their like. Any other bond to one counts as another species, and so as another step. Whether such a layer would form, or last at a process's temperature, isn't tested here. Each reactant and product is at its lowest found, in a cell of its own with the whole layer. But MoCl5* was sought by landing the free molecule, so a lower form may lie behind a barrier. A path may pass through such a form, and the values still count from the given one.", "the_layer_alone_in_rev-vdW-DF2": {"copies_by_their_bonds": {"N to 1 Mo and 1 Si": 4}}, "search": "The learned potential PET-MAD began 18 scans and 40 guesses with the bonds half made, tried tops in 64 further arrangements of the spectators, and refined the lowest. DFT tried 3 of its lowest paths, and a lower one may exist. Moves between sites, of the spectators too, are taken to be faster than the step.", "known_errors": ["Against 15 barriers of small molecules on Ru, Rh, Ir and NiAl, derived from measurements (three are those of functionals that match molecular beams, one of them RPBE), the mean absolute error was 0.41 eV (46% of the mean size) in rev-vdW-DF2, 0.50 (55%) in r²SCAN+rVV10, 0.35 (39%) in optB88-vdW and 0.16 (18%) in RPBE. On average rev-vdW-DF2 put the 7 from the gas 0.56 eV (77%) too low, the 5 splittings on the surface 0.29 eV (31%) too low and the 3 recombinations 0.28 eV (22%) too high. In rev-vdW-DF2, 29 differences between them of over 0.2 eV (0.87 on average) were 58% off, and 86% had the right sign. So rev-vdW-DF2 missed our pass mark (0.2 eV and 25%, with differences under 50% off and 85% right in sign). RPBE met it. Trends between faces are barely tested. No measured case had a halogen, a precursor or a large ligand, or was on Mo or a silicide.", "In all 26 whole reactions that were checked against tabulated enthalpies (of metal halides, carbonyls and RuO₄), all four methods put the way from the gaseous precursor to the film too far uphill, by a mean 1.6 to 1.9 eV a molecule (47% to 57% of the mean size). Their spread doesn't show this error, and how it's shared among the steps is unknown.", "That check is of clean faces. Among spectators only two values were checked, water's binding among O on Ru and CO's barrier to burning among O on Rh (with 0.44 of a layer, against the measured 0.5), and the mean absolute error was 0.18 eV (20% of the mean size) in rev-vdW-DF2, 0.33 (37%) in r²SCAN+rVV10, 0.18 (21%) in optB88-vdW and 0.27 (30%) in RPBE. These are too few for a pass.", "A lower arrangement may exist. A fragment that is no step's reactant has seldom had such a start.", "Of 161 random states and tops on covered faces, a search twice as long from another seed found one lower by over 0.1 eV for 29 (18%), by 1.12 eV at most, and only a higher one for 25. It found one for 1 of the 2 that had none.", "In 14 random cases with no spin in the narrower cells, VASP's r²SCAN+rVV10 gave the saddles' heights over their two ends within 0.008 eV of this program's on average (1.0% of their mean size), and 0.04 eV at worst."], "outcome": "The top is a saddle that was converged on DFT's forces, with a negative curvature along its mode. DFT relaxations from its two sides gave the structures before and after it. Those could stop at 0.05 eV/Å, so either may be a shelf and no true minimum.", "top_above_the_reactants_eV": {"covered": {"rev-vdW-DF2": 0.19, "r²SCAN+rVV10": 0.26, "optB88-vdW": 0.17, "RPBE": 0.27, "range": "0.10 eV, 45% of their mean size (0.09 eV without RPBE)"}, "clean": {"rev-vdW-DF2": 0.19, "r²SCAN+rVV10": 0.35, "optB88-vdW": 0.14, "RPBE": 0.27}}, "top_above_the_free_molecule_eV": {"covered": {"rev-vdW-DF2": -2.95, "r²SCAN+rVV10": -3.2, "optB88-vdW": -3.01, "RPBE": -0.32, "range": "2.88 eV, 122% of their mean size (0.25 eV without RPBE)", "signs": "agree"}, "clean": {"rev-vdW-DF2": -3.53, "r²SCAN+rVV10": -3.54, "optB88-vdW": -3.5, "RPBE": -1.74}}, "rise_of_the_top_from_the_clean_face_eV": {"rev-vdW-DF2": 0.58, "r²SCAN+rVV10": 0.35, "optB88-vdW": 0.48, "RPBE": 1.43, "range": "1.08 eV, 152% of their mean size (0.23 eV without RPBE)", "signs": "agree"}, "entrance": "PET-MAD pressed the molecule through the layer onto the slab and lifted it off in several ways, and DFT relaxed only the highest point of the lowest one or two, with the height of its centre held and springs that keep its bonds from stretching far, which can raise it. A point whose layer then moved by over 0.8 Å is passed over, so the easiest way in may be lower. It lay 4.7 Å from the slab, and at -1.10 eV against the free molecule in rev-vdW-DF2. So no clear barrier over the gas was seen, but the potential may hide one further in.", "rates": {"about": "By transition-state theory, at kT/h over the highest in free energy of the top and the two sides, with no tunnelling, diffusion or count of equivalent paths. Where two fragments meet, a constant is per site, and is to be multiplied by both coverages. The adsorbate's atoms vibrate harmonically on a rigid slab, with imaginary modes and those under 50 cm⁻¹ raised to that, which understates the entropy of what is loosely bound. They leave out the layer's own vibrations and the entropy of its arrangements. The products apart have no energy here, so no rise to them is counted.", "°C": [200, 300, 400], "forward": {"rev-vdW-DF2_zero_point_change_to_the_top_eV": -0.01, "rev-vdW-DF2_prefactor_over_the_top_at_300_°C_per_s": "5.1e+12", "log10_rate_constant_per_s": {"rev-vdW-DF2": [10.8, 11.2, 11.4], "r²SCAN+rVV10": [10.1, 10.6, 10.9], "optB88-vdW": [11.0, 11.3, 11.6], "RPBE": [10.0, 10.5, 10.8], "range": [1.0, 0.8, 0.8], "range_without_RPBE": [0.9, 0.7, 0.7]}}, "from_the_gas": {"about": "Of an ideal gas that is trapped at every collision, and then either leaves or takes this step, on 15 sites a nm². It assumes a free way to where the path begins, which may be a ready hole in the layer, so the real chance may be orders of magnitude lower.", "collisions_per_site_and_s_at_10_Pa": [4900.0, 4400.0, 4100.0], "log10_chance_per_collision_if_the_way_in_is_free": {"rev-vdW-DF2": [0.0, 0.0, 0.0], "r²SCAN+rVV10": [0.0, 0.0, 0.0], "optB88-vdW": [0.0, 0.0, 0.0], "RPBE": [-3.7, -4.1, -4.3], "range": [3.7, 4.1, 4.3], "range_without_RPBE": [0.0, 0.0, 0.0]}}}, "in_rev-vdW-DF2": {"apart": {"MoCl5*": "Mo to 2 Mo and 2 Si; Cl to 1 Si (×2); Cl to 1 Mo (×2)"}, "along_the_path": {"before": {"eV_against_the_top_on_the_structures_mesh": -0.15, "parting_Mo1–Cl6_Å": 2.64, "bonded": "Mo to 2 Mo and 2 Si; Cl to 1 Si; Cl to 1 Mo and 1 Si (×2); Cl to 1 Mo"}, "top": {"eV_against_the_top_on_the_structures_mesh": 0.0, "parting_Mo1–Cl6_Å": 3.15, "bonded": "Mo to 2 Mo and 2 Si; Cl to 1 Mo (×2); Cl to 1 Mo and 1 Si"}, "after": {"eV_against_the_top_on_the_structures_mesh": -0.19, "parting_Mo1–Cl6_Å": 3.85, "bonded": "Mo to 2 Mo and 2 Si; Cl to 1 Mo (×3)"}}, "at_the_top": {"bonds_to_the_slab_Å": {"Mo1–Mo(s)": [2.71, 2.78], "Mo1–Si(s)": [2.76, 2.85], "Cl3–Mo(s)": [2.53], "Cl5–Mo(s)": [2.54], "Cl6–Si(s)": [2.3], "Cl6–Mo(s)": [2.6]}, "own_bonds_Å": {"Mo1–Cl2": 2.37, "Mo1–Cl3": 2.39, "Mo1–Cl4": 2.38, "Mo1–Cl5": 2.44}, "bader_charge_e": -1.58, "bader_charges_e": {"Mo1": 1.19, "Cl2": -0.52, "Cl3": -0.53, "Cl4": -0.55, "Cl5": -0.54, "Cl6": -0.62}, "work_function_eV": {"the_layer_alone": 3.42, "with_it": 4.64}, "moment_of_the_cell_μB": 0.47, "wavenumbers_cm-1": "69i 62 74 93 105 122 146 152 159 161 166 205 212 238 263 305 313 318", "to_the_nearest_spectators_Å": ["Cl6–H(l) 2.48", "Cl2–H(l) 2.53", "Cl3–H(l) 2.61"], "structure_Å": "Mo1 0.00 0.00 1.78; Cl2 2.10 0.25 2.84; Cl3 -0.51 2.33 1.91; Cl4 -0.99 -0.33 3.91; Cl5 0.39 -2.41 1.87; Cl6 -3.13 0.28 1.62; Mo(s) 0.38 -1.45 -0.48; Mo(s) -0.36 1.56 -0.49; Si(s) -1.99 -0.64 -0.15; Si(s) 1.99 0.63 -0.02; Mo(s) -3.65 1.29 -0.72; H(l) -4.27 2.46 1.94; H(l) 4.61 0.21 2.57; H(l) 1.79 2.87 3.00"}}, "doubts": ["Some of these results are doubtful; see the notes after them."], "notes_on_the_results": {"doubts": ["On PET-MAD 14 of 112 starts of MoCl5* on the clean face broke up, so it may split as it lands. Its state is only the lowest that stayed whole."]}, "run_times": ["a search for a fragment's layers with the learned potential PET-MAD (162 atoms): 3,865 s on 16 vCPUs (AMD EPYC).", "anneals by molecular dynamics, and relaxations with a learned potential, and not DFT (108 atoms): 82 s on one shared H100.", "relaxations with a learned potential, and not DFT (108 atoms): 1 s on one shared H100.", "rev-vdW-DF2 relaxation of a slab in our DFT code, 5 runs (108 atoms): 122 to 215 s each on 16 vCPUs (AMD EPYC).", "rev-vdW-DF2 single point on a slab in our DFT code, with a search for lower electronic states, 3 runs (108 to 114 atoms): 32 to 1,769 s each on 16 vCPUs (AMD EPYC, Intel Xeon).", "a search for a fragment's poses with the learned potential PET-MAD (78 atoms): 893 s on 16 vCPUs (AMD EPYC).", "a search for a step's saddles with the learned potential PET-MAD, 2 runs (78 to 114 atoms): 878 to 1,549 s each on 16 vCPUs (AMD EPYC, Intel Xeon).", "a search for a fragment's poses among spectators with the learned potential PET-MAD (114 atoms): 1,277 s on 16 vCPUs (AMD EPYC).", "rev-vdW-DF2 search for a saddle and its ends in our DFT code, with the learned potential PET-MAD choosing the steps (114 atoms): 1,315 s on 16 vCPUs (AMD EPYC).", "r²SCAN+rVV10 single point on a slab in our DFT code, with a search for lower electronic states (108 atoms): 222 s on 16 vCPUs (AMD EPYC).", "optB88-vdW single point on a slab in our DFT code, with a search for lower electronic states (108 atoms): 64 s on 16 vCPUs (AMD EPYC).", "RPBE single point on a slab in our DFT code, with a search for lower electronic states (108 atoms): 54 s on 16 vCPUs (AMD EPYC).", "r²SCAN+rVV10 single point on a slab in our DFT code, with a search for lower electronic states (114 atoms): 267 s on 32 vCPUs (AMD EPYC).", "optB88-vdW single point on a slab in our DFT code, with a search for lower electronic states (114 atoms): 192 s on 32 vCPUs (AMD EPYC).", "RPBE single point on a slab in our DFT code, with a search for lower electronic states (114 atoms): 125 s on 32 vCPUs (AMD EPYC).", "rev-vdW-DF2 force constants of an adsorbate by finite differences in our DFT code (114 atoms): 692 s on 16 vCPUs (Intel Xeon)."]}